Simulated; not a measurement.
{"formula": "InAlAs2", "space_group": "I-42d", "property": "Seebeck coefficient against doping and temperature", "of": {"carriers": "electrons"}, "method": {"name": "Boltzmann equation at a constant relaxation time, on HSE06's bands with spin–orbit coupling, as our own script fitted them to its levels and r²SCAN's", "program": "The DFT code and BoltzTraP2 26.3.1"}, "notes": ["BoltzTraP2 interpolated the bands from 172 k-points that symmetry leaves distinct, and misses further points near the edges by about 1 meV.", "Each mass is that of one parabolic band with as many electrons and the same conductivity or Seebeck coefficient.", "The values without an axis are for grains of all orientations side by side.", "While one sign of carrier conducts, the coefficient depends on how the relaxation time changes with energy, and not on its length. The second set of values has scattering in proportion to the density of states, which in doped crystals missed measurements by more, nearly always falling short, and sometimes had the wrong sign.", "Doping only moves the Fermi level in the static crystal's bands, which is crude at 10²¹ per cm³. Phonon drag and polarons are left out, and whether the crystal can be so doped or so heated isn't calculated.", "The remaining notes are on the crystal's structure and ground state.", "The gap in r²SCAN+rVV10 is typically 20 to 30% too narrow, by our tests."], "caution": "Some of these results are doubtful; see the notes after them.", "structure": {"cell": {"a": 5.871, "c": 11.689}, "sites": [["In", "4a", 0, 0, 0], ["Al", "4b", 0, 0, 0.5], ["As", "8d", 0.2761, 0.25, 0.125]], "relaxed_in": "r²SCAN+rVV10", "starting_structure": "a calculated one from the Alexandria database"}, "values": {"net_doping_per_cm3": [1e+18, 1e+19, 1e+20, 1e+21], "seebeck_coefficient_microvolt_per_K": {"300 K": [-196, -63, -49, null], "600 K": [-285, -120, -105, null], "900 K": [-361, -193, -158, null]}, "seebeck_coefficient_with_scattering_by_density_of_states_microvolt_per_K": {"300 K": [-147, -32, 52, null], "600 K": [-227, -67, 52, null], "900 K": [-280, -103, 25, null]}, "seebeck_coefficient_by_axis_microvolt_per_K": {"a": {"300 K": [-196, -62, -52, null], "600 K": [-285, -121, -108, null], "900 K": [-364, -197, -161, null]}, "c": {"300 K": [-195, -63, -42, null], "600 K": [-284, -118, -99, null], "900 K": [-355, -184, -148, null]}}, "conductivity_over_relaxation_time_1e18_per_ohm_m_s": {"300 K": [0.28, 2.5, 14, null], "600 K": [0.26, 2.3, 13, null], "900 K": [0.23, 2.0, 13, null]}, "conductivity_over_relaxation_time_by_axis_1e18_per_ohm_m_s": {"a": {"300 K": [0.28, 2.5, 15, null], "600 K": [0.26, 2.3, 15, null], "900 K": [0.23, 2.1, 13, null]}, "c": {"300 K": [0.28, 2.4, 11, null], "600 K": [0.26, 2.3, 11, null], "900 K": [0.22, 2.0, 11, null]}}, "undoped_seebeck_coefficient_microvolt_per_K": {"900 K": -591}, "undoped_seebeck_coefficient_with_scattering_by_density_of_states_microvolt_per_K": {"900 K": -874}, "undoped_seebeck_coefficient_by_axis_microvolt_per_K": {"a": {"900 K": -600}, "c": {"900 K": -573}}, "undoped_conductivity_over_relaxation_time_1e18_per_ohm_m_s": {"900 K": 0.00023}, "undoped_conductivity_over_relaxation_time_by_axis_1e18_per_ohm_m_s": {"a": {"900 K": 0.00023}, "c": {"900 K": 0.00023}}, "undoped_carriers_of_each_sign_per_cm3": {"900 K": 830000000000000.0}, "fermi_level_above_the_conduction_band_bottom_eV": {"300 K": [0.02, 0.16, 0.5, null], "600 K": [-0.03, 0.15, 0.45, null], "900 K": [-0.11, 0.1, 0.39, null]}, "conductivity_mass_in_electron_masses": {"300 K": [0.099, 0.11, 0.2, null], "600 K": [0.11, 0.12, 0.21, null], "900 K": [0.12, 0.14, 0.22, null]}, "seebeck_mass_in_electron_masses": {"300 K": [0.092, 0.099, 0.36, null], "600 K": [0.097, 0.1, 0.41, null], "900 K": [0.12, 0.14, 0.47, null]}, "highest_power_factor_over_relaxation_time_1e10_W_per_m_K2_s": {"300 K": 3.4, "600 K": 23, "900 K": 60}, "doping_at_that_power_factor_per_cm3": {"300 K": 1e+20, "600 K": 1e+20, "900 K": 2e+20}, "seebeck_coefficient_at_that_power_factor_microvolt_per_K": {"300 K": -49, "600 K": -115, "900 K": -158}, "with_a_coefficient_of_at_least_100_microvolt_per_K": {"highest_power_factor_over_relaxation_time_1e10_W_per_m_K2_s": {"300 K": 1.2}, "doping_at_that_power_factor_per_cm3": {"300 K": 3e+18}, "seebeck_coefficient_at_that_power_factor_microvolt_per_K": {"300 K": -131}}, "gap_of_these_bands_eV": 1.58}, "ground_state": {"method": "r²SCAN+rVV10", "program": "dft", "energy_above_hull_meV_per_atom": 0, "magnetic_order": "none"}, "notes_on_the_results": {"notes": ["The bands are r²SCAN's, corrected by a fit to HSE06's own levels at 53 k-points. Near the edges the fit misses a point that is left out of it by about 1 meV, on average.", "The bands have a gap of 1.58 eV, against a gap of 1.28 eV in r²SCAN with spin–orbit coupling.", "Within 0.3 eV of their bottom, the conduction bands have minima at Γ (one valley).", "The undoped values hang on the gap, and the coefficient above all on the assumption that electrons and holes have the same relaxation time. At 900 K they hold only for a perfect crystal, since a real one's defects can outnumber so few carriers. At 900 K the coefficient can be tens of μV/K off, since the sums count no state over 18 kT from the Fermi level. At 300 and 600 K the gap is too wide for the sums to give them.", "A null Seebeck coefficient at one doping is where the Fermi level would lie over 0.5 eV beyond the gap, which wasn't calculated.", "The highest power factor is sought among the dopings of 10¹⁷ to 10²¹ per cm³ that give the coefficient the carriers' own sign, and leave the Fermi level within 0.5 eV of the gap. At 300, 600 and 900 K it is still rising at one of those limits. At 300 K its coefficient is under 100 μV/K in size, so the carriers' own conduction of heat would leave a poor thermoelectric.", "The remaining notes are on the crystal's structure and ground state.", "An estimate puts this formula's other structure higher. It rests on a stored DFT result in the DFT code's r²SCAN, shifted by a fit to the scale of the DFT code's r²SCAN+rVV10. Only the shift depends on a structure that a learned potential relaxed."], "on_the_method": {"known_error": "In our only tests with gaps over 1 eV in r²SCAN, on three oxides and TiCoSb, whose gaps reach 2.2 eV, it fell short of all 14 measured coefficients, typically by a third."}}, "run_times": {"this_property": ["r²SCAN single point, 2 runs (8 atoms): 7 s (75 k-points) and 9 s (200 k-points) on 4 vCPUs (AMD EPYC).", "r²SCAN single point with band energies, 2 runs (8 atoms, 75 k-points): 9 s (bands at 13 k-points) and 12 s (bands at 49 k-points) on 4 vCPUs (AMD EPYC).", "r²SCAN+SOC single point with band energies, 4 runs (8 atoms, 75 k-points): from 12 s (bands at 27 k-points) to 28 s (bands at 102 k-points) on 16 vCPUs (AMD EPYC), summing to 71 s.", "r²SCAN+SOC single point with band energies, 2 runs (8 atoms, 75 k-points): 18 s (bands at 5 k-points) and 19 s (bands at 2 k-points) on 4 vCPUs (AMD EPYC).", "Gaussian-process model of a hybrid's correction to the bands, 3 runs: 1 s each on 4 vCPUs (AMD EPYC), summing to 3 s.", "HSE06+SOC single point with band energies, 2 runs (8 atoms, 16 k-points, light settings): 3.0 min (bands at 20 k-points) and 3.5 min (bands at 28 k-points) on 16 vCPUs (AMD EPYC).", "BoltzTraP2, band interpolation and Boltzmann transport (8 atoms, 16 bands, 172 irreducible k-points): 10 s on 4 vCPUs (AMD EPYC).", "BoltzTraP2, band interpolation and search for valleys (8 atoms, 16 bands, 172 irreducible k-points): 7 s on 4 vCPUs (AMD EPYC).", "Together these used 2.2 vCPU-hours."]}}